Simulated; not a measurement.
{"property": "adsorption energy", "adsorbate": "Hf(NEtMe)4", "adsorbate_name": "tetrakis(ethylmethylamido)hafnium", "adsorbate_formula": "C12H32HfN4", "surface": "bare α-Al₂O₃(0001)", "series": ["Adsorption of compounds of Hf on bare α-Al₂O₃(0001), changing the ligands", "Adsorption of Hf(NEtMe)4 on bare oxides, changing the oxide", "Adsorption of Hf(NEtMe)4 on α-Al₂O₃(0001), changing how the surface is ended"], "definition": "The energy of the slab with one adsorbate, less those of the relaxed clean slab and the free adsorbate, so that a negative one means binding. It has no zero-point, thermal or spin–orbit term.", "method": "Plane-wave PAW DFT, with a dipole correction and Gaussian smearing of 0.01 eV, extrapolated to none. r²SCAN+rVV10 relaxed the slabs at a cutoff of 570 eV with the Γ point. rev-vdW-DF2, RPBE-D3, HSE06-D3 and ωB97M-V are self-consistent single points on those structures, at 510 eV (570 for ωB97M-V). D3 is the dftd3 library's, with zero damping for RPBE and Becke–Johnson damping for HSE06. The free adsorbate is in a box, at Γ, relaxed from a conformer that the learned potential OrbMol chose. The DFT code's cutoffs are the middle of a smooth edge, and its single points have its search for lower electronic states. The slab's runs have no spin, and that with the adsorbate was tested for a magnetic state.", "slab": "The slab was cut from the bulk crystal, with 4 Al–O₃–Al layers, of which the lowest is held. Its back is bare and relaxed. Its cell has 56 Al and 84 O, and one adsorbate on one side, which is 0.73 per nm².", "search": "The learned potential PET-MAD with D3 and another learned potential proposed poses from 240 starts and 48 further moves. DFT took a few steps in 7 trials, and went on to relax 1. The search was for the whole molecule, and didn't look for its reactions, whose products may lie much lower. Starts were put in contact, so a barrier may lie between the gas and a structure here.", "known_errors": "Against 25 measured energies of small molecules on bare MgO, TiO₂ and ZnO, r²SCAN+rVV10 passed our check. It missed them by 0.12 eV on average (20% of their mean), always binding too strongly, and changes between like cases by 0.08 eV (23%). The other methods' errors in the energies were 9% in rev-vdW-DF2, 17% in RPBE-D3, 24% in HSE06-D3 and 19% in ωB97M-V. None of those adsorbates had Hf, so this case counts as unchecked. In 76 adsorptions of molecules on silicon and, less often, its oxide and nitride, mostly weak ones, the mean differences from our values corrected to CCSD(T) were 8% (0.05 eV) for r²SCAN+rVV10, 10% for rev-vdW-DF2, 12% for ωB97M-V, 15% for RPBE-D3 and 17% for HSE06-D3. In 70 random cases, two searches that were at least as thorough as this one differed by over 0.05 eV in five (by up to 1.2 eV, or about 50%), and in a sixth only one of them found a minimum with the molecule whole. So a lower structure is missed in a few per cent or more. In 25 cases, 1.3 to 2 times the area moved the energy by 0.02 eV on average (1%), and 0.19 at most. In 27 cases on nine crystalline faces, a slab half as thick again moved it by 0.01 eV on average (1%) and 0.08 at most, but on rutile TiO₂(110) the thickness moved it by up to 0.3 eV (12%).", "adsorption_energy_eV": {"r²SCAN+rVV10": -6.03, "rev-vdW-DF2": -5.4, "RPBE-D3": -5.45, "HSE06-D3": -6.43, "ωB97M-V": -6.41}, "agreement": "The 5 functionals agree on the sign. They span 1.03 eV, or 17% of r²SCAN+rVV10's value.", "log10_of_the_desorption_rate_per_s": {"about": "Only an estimate, which takes the binding energy for the barrier. Its prefactor of 1e16 per second is assumed, and could be off by two or three powers of ten. Each 0.1 eV of error in the energy is about another, and r²SCAN+rVV10 mostly binds too strongly, so the true rate is probably higher, and may lie outside the range. A reaction may come first.", "150 °C": {"r²SCAN+rVV10": -56, "range_over_the_functionals": [-61, -48]}, "300 °C": {"r²SCAN+rVV10": -37, "range_over_the_functionals": [-41, -31]}}, "in_r²SCAN+rVV10": {"geometry": {"about": "A bond here is a distance within 0.4 Å of the sum of two covalent radii, or 0.3 Å with H.", "binding": "3 of its N are each bonded to 1 Al of the surface; its Hf is bonded to 3 O of the surface.", "bonds_to_the_surface": {"adsorbate N (which had bonds to 2 C and 1 Hf) to surface Al (which had bonds to 3 O)": {"ang": [1.89, 1.89, 1.9], "bond_index_ICOBI": [0.5, 0.52, 0.52]}, "adsorbate Hf (which had bonds to 4 N) to surface O (which had bonds to 3 Al)": {"ang": [2.38, 2.38, 2.38], "bond_index_ICOBI": [0.34, 0.31, 0.3]}}, "height_of_its_lowest_Hf_over_the_outermost_Al_and_O_ang": 1.93, "its_most_changed_bonds_free_and_adsorbed_ang": {"Hf–N": [[2.038, 2.36], [2.047, 2.336], [2.032, 2.296], [2.05, 2.112]], "C–N": [[1.448, 1.508], [1.451, 1.5], [1.451, 1.492], [1.45, 1.489]], "C–H": [[1.103, 1.081], [1.102, 1.091], [1.098, 1.088], [1.102, 1.092]]}, "largest_move_in_the_slab_but_for_H_ang": {"Al": 0.37}, "shortest_distance_to_its_periodic_images_ang": 3.34}, "parts_of_the_energy_eV": {"straining_the_slab": 1.63, "straining_the_adsorbate": 4.64, "between_its_periodic_images_without_the_slab": -0.04, "joining_the_two_in_those_shapes": -12.26}, "rVV10's_term_within_the_whole_eV": -1.3, "bader_charges_e": {"net_on_the_adsorbate's_atoms": -0.14, "at_its_closest_bonds_before_and_after": {"adsorbate Hf (which had bonds to 4 N)": [2.41, 2.56], "surface O (which had bonds to 3 Al)": [-1.71, -1.67], "adsorbate N (which had bonds to 2 C and 1 Hf)": [-1.27, -1.4], "surface Al (which had bonds to 3 O)": [2.55, 2.56]}}, "dipole_of_the_free_adsorbate_debye": 0.35, "shift_of_the_vacuum_level_on_adsorption_eV": -0.62, "structure": {"about": "In Å, from the slab's nearest atom, with z along the outward normal.", "cell_ang": [[12.576, 0.0, 0.0], [-6.288, 10.891, 0.0], [0.0, 0.0, 31.0]], "adsorbate": ["Hf 0.87 2.61 1.52", "C 5.22 1.87 2.62", "C 3.70 1.95 2.54", "N 3.14 3.15 1.85", "C 3.73 4.39 2.41", "H 5.67 1.88 1.62", "H 5.64 2.69 3.21", "H 5.50 0.93 3.11", "H 3.28 1.90 3.55", "H 3.34 1.07 2.00", "H 3.14 5.26 2.11", "H 3.78 4.36 3.50", "H 4.74 4.56 2.02", "C -1.73 -0.91 2.79", "C -1.20 0.43 2.30", "N 0.23 0.43 1.82", "C 1.17 -0.50 2.49", "H -1.28 -1.22 3.74", "H -1.55 -1.70 2.04", "H -2.81 -0.83 2.93", "H -1.82 0.72 1.44", "H -1.37 1.19 3.06", "H 1.62 -0.09 3.39", "H 1.96 -0.74 1.78", "H 0.68 -1.44 2.74", "C 1.41 1.18 5.75", "C 0.39 1.58 4.68", "N 0.87 2.47 3.63", "C 1.37 3.66 4.29", "H 1.71 2.02 6.39", "H 2.31 0.76 5.30", "H 0.97 0.42 6.39", "H -0.01 0.67 4.26", "H -0.46 2.07 5.20", "H 1.67 4.43 3.59", "H 2.25 3.45 4.92", "H 0.61 4.11 4.95", "C -2.98 3.52 2.37", "C -1.73 4.23 2.87", "N -0.63 4.37 1.88", "C 0.12 5.62 2.22", "H -3.66 3.38 3.21", "H -2.76 2.55 1.94", "H -3.49 4.10 1.60", "H -1.34 3.72 3.75", "H -2.02 5.24 3.18", "H -0.42 6.50 1.86", "H 1.09 5.64 1.73", "H 0.25 5.71 3.30"], "nearest_atoms_of_the_slab": ["Al 0.00 0.00 0.00", "Al 3.58 3.14 0.01", "Al -0.97 4.68 0.04", "O -2.92 1.01 -0.46", "O 5.10 2.55 -0.51", "O 1.52 -0.56 -0.55", "O -0.27 1.73 -0.37", "O 0.66 4.05 -0.37", "O 2.21 2.06 -0.37", "O 1.38 6.70 -0.46", "O -1.19 6.30 -0.49", "O -2.20 3.64 -0.54", "O -3.84 5.65 -0.46", "O -4.80 3.24 -0.48", "O -1.29 -1.01 -0.50", "O 3.29 4.74 -0.53", "O 6.75 0.51 -0.46", "O 4.16 0.13 -0.45", "O 5.86 5.17 -0.46", "Al -1.80 2.11 -1.35", "Al -4.52 1.58 -0.45", "O 3.17 -2.61 -0.47", "Al 1.77 5.17 -1.33", "Al 0.87 2.61 -1.71", "Al -3.60 4.17 -1.63", "O -0.25 8.75 -0.46", "O -2.04 -3.68 -0.47", "Al 5.34 1.07 -1.61"]}}, "orbital_levels_from_the_vacuum_eV": {"about": "A thin slab's edges differ from a thick crystal's, and may be those of either face. An empty level within 1.2 eV of the vacuum is left out.", "r²SCAN+rVV10": {"clean_slab_over_the_whole_zone": {"highest_filled": -6.63, "lowest_empty": -1.29}, "free_adsorbate": {"highest_filled": -4.68}, "with_the_adsorbate_on_the_mesh": {"highest_filled": -4.73, "lowest_empty": -1.31, "shares_of_those_on_the_adsorbate": [0.98, 0.93]}}, "HSE06": {"clean_slab_over_the_whole_zone": {"highest_filled": -7.37}, "free_adsorbate": {"highest_filled": -5.32}, "with_the_adsorbate_on_the_mesh": {"highest_filled": -5.33, "shares_of_those_on_the_adsorbate": [0.98]}}}, "runs_below": "They are those on the slab with its adsorbate, and any that ran out of memory. The references' had like inputs, and are left out with their warnings. The first steps were stopped after six on purpose, which the DFT code can call a failure.", "run_times": ["relaxations with a learned potential, and not DFT (189 atoms): 92 s on one shared H100.", "search for poses with the learned potential PET-MAD-S 1.6.0 and D3 (189 atoms): 4,635 s on 16 vCPUs (AMD EPYC).", "r²SCAN+rVV10 first steps from several poses in the DFT code, 2 runs (189 atoms): 455 s each on 8 vCPUs (AMD EPYC).", "r²SCAN+rVV10 relaxation (189 atoms): 76 s on 8 vCPUs (AMD EPYC).", "run in the DFT code that needed more memory: 172 s on 8 vCPUs (AMD EPYC).", "r²SCAN+rVV10 single point (189 atoms): 215 s on 16 vCPUs (AMD EPYC).", "rev-vdW-DF2 and RPBE single points (189 atoms): 80 s on 8 vCPUs (AMD EPYC).", "HSE06 single point (189 atoms): 22 s on one H200.", "ωB97M-V single point (189 atoms): 25 s on one H200."]}